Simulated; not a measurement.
{"formula": "Ag3AsSe3", "space_group": "R3c", "property": "lattice thermal conductivity", "of": {"temperature_K": 300}, "method": {"name": "harmonic phonons by finite displacements in r²SCAN", "program": "Our DFT code for the forces and phonopy 4.13 for the interpolation, with our own scripts for the force constants and sums", "known_error": "In our tests of r²SCAN, 11 of 136 crystals with a measured structure had an imaginary mode, and in 7 crystals whose lowest mode was at 20i to 73i cm⁻¹, VASP's lay within 9 cm⁻¹ of it."}, "notes": ["Wavevectors q are in the reciprocal axes of the conventional cell. After ≡ comes the shortest equivalent one.", "The remaining notes are on the crystal's structure and ground state.", "A real form can lie above another if it is made at high pressure or temperature. DFT can also misrank two forms, as r²SCAN puts rutile above anatase, and hcp Co above bcc.", "r²SCAN puts Cu's and Ag's filled d levels too high, so such a compound's gap is typically 0.6 to 1.1 eV too narrow, and can close."], "caution": "The crystal's structure or ground state is in some doubt; see the notes after the results.", "values": {"conductivity_W_per_m_K": null}, "structure": {"cell": {"a": 11.389, "c": 8.957}, "sites": [["Ag", "18b", 0.0306, 0.4071, 0], ["As", "6a", 0, 0, 0.1219], ["Se", "18b", 0.2132, 0.4517, 0.6569]], "relaxed_in": "r²SCAN", "starting_structure": "a measured one from the Crystallography Open Database"}, "ground_state": {"method": "r²SCAN", "program": "our DFT code", "energy_above_hull_meV_per_atom": 18, "magnetic_order": "none"}, "notes_on_the_results": {"notes": ["No conductivity was calculated, since the Boltzmann equation needs every phonon to be real.", "There are imaginary modes at 3 of the 4 wavevectors that were calculated. The lowest calculated mode is 15i cm⁻¹ at q = (0, 1/2, 1) ≡ (1/2, 1/2, 0). It has 87% of its kinetic energy on Ag and 10% on Se. Ag moves furthest. So the crystal would probably distort at 0 K, unless zero-point motion prevents it. Heat can make such a structure stable, which harmonic phonons can't show.", "The remaining notes are on the crystal's structure and ground state.", "The crystal lies 18 meV per atom above another structure of this formula, in space group Pnma."]}, "run_times": {"this_property": ["Our DFT code, r²SCAN single point (14 atoms, 128 k-points): 47 s on 4 vCPUs (AMD EPYC).", "Our DFT code, r²SCAN single point, 64 runs: from 20 s (14 atoms, 128 k-points) to 3.1 min (28 atoms, 64 k-points) on 16 vCPUs, summing to 81 min.", "Our DFT code, r²SCAN DFPT permittivity and Born charges with their ground state (14 atoms, 80 k-points, further k-points of its own for the field's response): 64 s on 16 vCPUs (AMD EPYC).", "phonopy, phonon spectrum and thermal properties from given force constants (14 atoms): 3 s on 4 vCPUs (AMD EPYC).", "phonopy, phonon density of states from given force constants (14 atoms): 2 s on 4 vCPUs (AMD EPYC).", "Together these used 22 vCPU-hours."]}}